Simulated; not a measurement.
{"formula": "Rb4Cd3F10", "space_group": "I4/mmm", "property": "Bader charges", "method": {"name": "r²SCAN, with Bader's analysis of the density", "program": "our DFT code", "known_error": "In our tests on over 100 crystals, our DFT code's and VASP's mean charges of an element differed by 0.01 e in the median, and by about 0.3 e at most, in perchlorates, where our DFT code's match a calculation with all the electrons."}, "notes": ["A Bader charge is not an oxidation state: in a salt it's usually smaller, and in an alloy it also counts how the atoms share the space.", "Our own script averages the atoms' charges, and gives any maximum of the density on a bond between two like atoms of a non-metal or metalloid to those atoms.", "The remaining notes are on the crystal's structure and ground state.", "The gap of a halide in r²SCAN is typically 25 to 35% too narrow, by our tests."], "structure": {"cell": {"a": 4.416, "c": 31.458}, "sites": [["Rb", "4e", 0, 0, 0.2973], ["Rb", "4e", 0, 0, 0.4308], ["Cd", "2a", 0, 0, 0], ["Cd", "4e", 0, 0, 0.1407], ["F", "4c", 0, 0.5, 0], ["F", "4e", 0, 0, 0.0702], ["F", "4e", 0, 0, 0.2106], ["F", "8g", 0, 0.5, 0.1389]], "relaxed_in": "r²SCAN", "starting_structure": "a calculated one from the Alexandria database"}, "values": {"mean_charges_e": {"Rb": 0.91, "Cd": 1.49, "F": -0.81}, "mean_basin_volumes_Å3": {"Rb": 25.9, "Cd": 13.6, "F": 15.9}}, "ground_state": {"method": "r²SCAN", "program": "our DFT code", "energy_above_hull_meV_per_atom": 0, "magnetic_order": "none"}, "run_times": {"this_property": ["Our DFT code, r²SCAN single point with Bader charges (17 atoms, 144 k-points): 22 s on 4 vCPUs (Intel Xeon)."]}}